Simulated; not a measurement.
{"material": "amorphous Si₀.₉Mg₀.₁O₁.₉ on GaN", "family": "amorphous insulators on GaN and silicon carbide", "design": {"channel": "GaN", "host": "Si", "guest": "Mg", "share": 0.1, "nitrogen": 0}, "what": "one periodic stack of amorphous Si₀.₉Mg₀.₁O₁.₉ and GaN(0001), with two interfaces", "formula": "Ga120Mg4H18N120O89Si38", "method": "Quenched from the melt with the learned potential PET-MAD, and partly relaxed in r²SCAN with the channel's inner planes held. The barriers use this stack's line-up, HSE06 edges for the channel, and dielectric-dependent PBE0 edges for the vibrating glass. The channel is two mirrored halves, whose backs are capped with hydrogen and face each other across a gap.", "check_against_measurements": {"summary": "Barriers for holes were compared with 18 photoemission values from three groups, mostly of simple oxides on GaN. A change of insulator within one group's values was 0.63 eV off, against 1.03 eV for predicting no change, but among the metal oxides alone it was hardly better than predicting no change. Barriers for electrons failed the same check (1.6 eV off, no better than no change), and oxynitrides, the interface's own dipole and the other properties are unchecked.", "properties": {"barrier for holes": {"bar": "missed, with an error in a change of 0.63 eV, where 0.5 was allowed and predicting no change gives 1.03", "least_change_taken_as_resolved": "0.65 eV"}}, "failed": {"barrier for electrons": "an error in a change of 1.63 eV, against a bar of 0.50 and 1.60 for predicting no change"}}, "known_limit": "Against 12 measured cases on GaN and SiC, ten of this method's conduction edges were within about 0.8 eV, as often high as low. MgO's was about 3 eV too low, and that of an oxide of Al and Ti 1.5 eV too high. So a change in the barrier for electrons between insulators was no better than predicting none.", "caveats": ["By our own rule, a cell is partly crystallised if its cations' strongest Bragg peak is over half a perfect crystal's. Glassy ones have 0.15 to 0.4 of it, and some lie between.", "The hybrid's gaps of these glasses can miss those of real films by about 2 eV either way. Silica's is 9.9 eV against a measured 8.9 (Afanas'ev and Stesmans, 2000), and MgO's barriers on GaN are 2.3 eV for holes and 0.1 for electrons, against a measured 1.2 and 2.8 (Supardan and colleagues, 2019)."], "against_photoemission": "This very pair wasn't compared. In the check's SiO₂ on GaN, the barrier for holes is within 0.1 eV of the median of 2 series of measurements (whose values span 1.2 eV). This design may miss by another amount.", "quench_ps": 13.8, "partly_crystallised": false, "strongest_bragg_peak_of_the_cations": 0.228, "barriers_ev": {"electrons": 3.55, "holes": 2.161}, "r2scan_gap_at_one_k_point_ev": 2.014, "largest_force_left_ev_angstrom": 0.067, "structure_from_learned_potential": {"lattice_angstrom": [[9.567, 5.524, 0.0], [-9.567, 5.524, 0.0], [0.0, 0.0, 46.512]], "sites_fractional": [["Ga", 0.003, 0.4949, 0.602], ["Ga", 0.1689, 0.8369, 0.6022], ["Ga", 0.0012, 0.9978, 0.6033], ["Ga", 0.1741, 0.3312, 0.6043], ["Ga", 0.3374, 0.6685, 0.6035], ["Ga", 0.3412, 0.1639, 0.6043], ["Ga", 0.5052, 0.5077, 0.6042], ["Ga", 0.669, 0.8336, 0.6046], ["Ga", 0.5042, 0.9982, 0.6014], ["Ga", 0.672, 0.3349, 0.596], ["Ga", 0.842, 0.6696, 0.6032], ["Ga", 0.837, 0.1616, 0.6055], ["N", 0.169, 0.6666, 0.5902], ["N", 0.3385, 0.0012, 0.5887], ["N", 0.1745, 0.1645, 0.5907], ["N", 0.3362, 0.4993, 0.5896], ["N", 0.5037, 0.833, 0.5887], ["N", 0.5039, 0.338, 0.5904], ["N", 0.6728, 0.667, 0.5901], ["N", 0.8333, 0.9967, 0.5892], ["N", 0.6743, 0.1687, 0.5894], ["N", 0.8381, 0.5004, 0.5883], ["N", 0.0022, 0.8352, 0.5879], ["N", 0.005, 0.3255, 0.5897], ["Ga", 0.1676, 0.6671, 0.5477], ["Ga", 0.3335, 0.0003, 0.5472], ["Ga", 0.1672, 0.166, 0.5482], ["Ga", 0.3332, 0.4996, 0.5477], ["Ga", 0.5008, 0.8327, 0.5473], ["Ga", 0.4985, 0.3342, 0.5471], ["Ga", 0.6677, 0.6673, 0.548], ["Ga", 0.8329, 0.999, 0.5478], ["Ga", 0.6684, 0.1653, 0.5468], ["Ga", 0.8355, 0.5021, 0.5463], ["Ga", 0.0, 0.8342, 0.547], ["Ga", 0.0005, 0.3309, 0.5479], ["N", 0.0, 0.5, 0.5336], ["N", 0.1667, 0.8333, 0.5336], ["N", 0.0, 0.0, 0.5336], ["N", 0.1667, 0.3333, 0.5336], ["N", 0.3333, 0.6667, 0.5336], ["N", 0.3333, 0.1667, 0.5336], ["N", 0.5, 0.5, 0.5336], ["N", 0.6667, 0.8333, 0.5336], ["N", 0.5, 0.0, 0.5336], ["N", 0.6667, 0.3333, 0.5336], ["N", 0.8333, 0.6667, 0.5336], ["N", 0.8333, 0.1667, 0.5336], ["Ga", 0.0, 0.5, 0.4916], ["Ga", 0.1667, 0.8333, 0.4916], ["Ga", 0.0, 0.0, 0.4916], ["Ga", 0.1667, 0.3333, 0.4916], ["Ga", 0.3333, 0.6667, 0.4916], ["Ga", 0.3333, 0.1667, 0.4916], ["Ga", 0.5, 0.5, 0.4916], ["Ga", 0.6667, 0.8333, 0.4916], ["Ga", 0.5, 0.0, 0.4916], ["Ga", 0.6667, 0.3333, 0.4916], ["Ga", 0.8333, 0.6667, 0.4916], ["Ga", 0.8333, 0.1667, 0.4916], ["N", 0.1667, 0.6667, 0.4778], ["N", 0.3333, 1.0, 0.4778], ["N", 0.1667, 0.1667, 0.4778], ["N", 0.3333, 0.5, 0.4778], ["N", 0.5, 0.8333, 0.4778], ["N", 0.5, 0.3333, 0.4778], ["N", 0.6667, 0.6667, 0.4778], ["N", 0.8333, 1.0, 0.4778], ["N", 0.6667, 0.1667, 0.4778], ["N", 0.8333, 0.5, 0.4778], ["N", 0.0, 0.8333, 0.4778], ["N", 1.0, 0.3333, 0.4778], ["Ga", 0.1667, 0.6667, 0.4357], ["Ga", 0.3333, 1.0, 0.4357], ["Ga", 0.1667, 0.1667, 0.4357], ["Ga", 0.3333, 0.5, 0.4357], ["Ga", 0.5, 0.8333, 0.4357], ["Ga", 0.5, 0.3333, 0.4357], ["Ga", 0.6667, 0.6667, 0.4357], ["Ga", 0.8333, 1.0, 0.4357], ["Ga", 0.6667, 0.1667, 0.4357], ["Ga", 0.8333, 0.5, 0.4357], ["Ga", 0.0, 0.8333, 0.4357], ["Ga", 1.0, 0.3333, 0.4357], ["N", 0.0, 0.5, 0.422], ["N", 0.1667, 0.8333, 0.422], ["N", 0.0, 0.0, 0.422], ["N", 0.1667, 0.3333, 0.422], ["N", 0.3333, 0.6667, 0.422], ["N", 0.3333, 0.1667, 0.422], ["N", 0.5, 0.5, 0.422], ["N", 0.6667, 0.8333, 0.422], ["N", 0.5, 0.0, 0.422], ["N", 0.6667, 0.3333, 0.422], ["N", 0.8333, 0.6667, 0.422], ["N", 0.8333, 0.1667, 0.422], ["Ga", 0.0, 0.5, 0.3799], ["Ga", 0.1667, 0.8333, 0.3799], ["Ga", 0.0, 0.0, 0.3799], ["Ga", 0.1667, 0.3333, 0.3799], ["Ga", 0.3333, 0.6667, 0.3799], ["Ga", 0.3333, 0.1667, 0.3799], ["Ga", 0.5, 0.5, 0.3799], ["Ga", 0.6667, 0.8333, 0.3799], ["Ga", 0.5, 0.0, 0.3799], ["Ga", 0.6667, 0.3333, 0.3799], ["Ga", 0.8333, 0.6667, 0.3799], ["Ga", 0.8333, 0.1667, 0.3799], ["N", 0.1667, 0.6667, 0.3661], ["N", 0.3333, 1.0, 0.3661], ["N", 0.1667, 0.1667, 0.3661], ["N", 0.3333, 0.5, 0.3661], ["N", 0.5, 0.8333, 0.3661], ["N", 0.5, 0.3333, 0.3661], ["N", 0.6667, 0.6667, 0.3661], ["N", 0.8333, 1.0, 0.3661], ["N", 0.6667, 0.1667, 0.3661], ["N", 0.8333, 0.5, 0.3661], ["N", 0.0, 0.8333, 0.3661], ["N", 1.0, 0.3333, 0.3661], ["H", 0.3333, 1.0, 0.3442], ["H", 0.1667, 0.1667, 0.3442], ["H", 0.3333, 0.5, 0.3442], ["H", 0.5, 0.8333, 0.3442], ["H", 0.6667, 0.6667, 0.3442], ["H", 0.6667, 0.1667, 0.3442], ["H", 0.8333, 0.5, 0.3442], ["H", 0.0, 0.8333, 0.3442], ["H", 1.0, 0.3333, 0.3442], ["Ga", 0.9996, 0.5045, 0.0014], ["Ga", 0.167, 0.8359, 0.0028], ["Ga", 0.0007, 0.0093, 0.0018], ["Ga", 0.1662, 0.3374, 0.0021], ["Ga", 0.331, 0.665, 0.0002], ["Ga", 0.3313, 0.1691, 0.999], ["Ga", 0.4979, 0.5022, 0.9963], ["Ga", 0.6621, 0.8312, 0.0016], ["Ga", 0.4957, 0.0008, 0.0021], ["Ga", 0.6777, 0.3379, 0.9965], ["Ga", 0.8363, 0.6846, 0.9985], ["Ga", 0.8236, 0.163, 0.0036], ["N", 0.1661, 0.6658, 0.0155], ["N", 0.332, 0.0042, 0.0144], ["N", 0.1662, 0.1712, 0.0148], ["N", 0.332, 0.5012, 0.0144], ["N", 0.4967, 0.8312, 0.0143], ["N", 0.5054, 0.3358, 0.0103], ["N", 0.6647, 0.667, 0.0135], ["N", 0.8301, 0.9977, 0.0153], ["N", 0.6608, 0.1708, 0.0154], ["N", 0.835, 0.5126, 0.0118], ["N", 0.0028, 0.8433, 0.0143], ["N", 0.9939, 0.3338, 0.0137], ["Ga", 0.1671, 0.6661, 0.0566], ["Ga", 0.3334, 0.0012, 0.0561], ["Ga", 0.1671, 0.167, 0.0563], ["Ga", 0.3343, 0.5008, 0.0558], ["Ga", 0.4993, 0.8324, 0.0562], ["Ga", 0.5015, 0.3342, 0.0538], ["Ga", 0.666, 0.6657, 0.0553], ["Ga", 0.833, 0.999, 0.0568], ["Ga", 0.6653, 0.168, 0.0565], ["Ga", 0.8327, 0.5017, 0.0549], ["Ga", 0.9998, 0.834, 0.0561], ["Ga", 0.9997, 0.3338, 0.0561], ["N", 0.0, 0.5, 0.0696], ["N", 0.1667, 0.8333, 0.0696], ["N", 0.0, 0.0, 0.0696], ["N", 0.1667, 0.3333, 0.0696], ["N", 0.3333, 0.6667, 0.0696], ["N", 0.3333, 0.1667, 0.0696], ["N", 0.5, 0.5, 0.0696], ["N", 0.6667, 0.8333, 0.0696], ["N", 0.5, 0.0, 0.0696], ["N", 0.6667, 0.3333, 0.0696], ["N", 0.8333, 0.6667, 0.0696], ["N", 0.8333, 0.1667, 0.0696], ["Ga", 0.0, 0.5, 0.1117], ["Ga", 0.1667, 0.8333, 0.1117], ["Ga", 0.0, 0.0, 0.1117], ["Ga", 0.1667, 0.3333, 0.1117], ["Ga", 0.3333, 0.6667, 0.1117], ["Ga", 0.3333, 0.1667, 0.1117], ["Ga", 0.5, 0.5, 0.1117], ["Ga", 0.6667, 0.8333, 0.1117], ["Ga", 0.5, 0.0, 0.1117], ["Ga", 0.6667, 0.3333, 0.1117], ["Ga", 0.8333, 0.6667, 0.1117], ["Ga", 0.8333, 0.1667, 0.1117], ["N", 0.1667, 0.6667, 0.1254], ["N", 0.3333, 1.0, 0.1254], ["N", 0.1667, 0.1667, 0.1254], ["N", 0.3333, 0.5, 0.1254], ["N", 0.5, 0.8333, 0.1254], ["N", 0.5, 0.3333, 0.1254], ["N", 0.6667, 0.6667, 0.1254], ["N", 0.8333, 1.0, 0.1254], ["N", 0.6667, 0.1667, 0.1254], ["N", 0.8333, 0.5, 0.1254], ["N", 0.0, 0.8333, 0.1254], ["N", 1.0, 0.3333, 0.1254], ["Ga", 0.1667, 0.6667, 0.1675], ["Ga", 0.3333, 1.0, 0.1675], ["Ga", 0.1667, 0.1667, 0.1675], ["Ga", 0.3333, 0.5, 0.1675], ["Ga", 0.5, 0.8333, 0.1675], ["Ga", 0.5, 0.3333, 0.1675], ["Ga", 0.6667, 0.6667, 0.1675], ["Ga", 0.8333, 1.0, 0.1675], ["Ga", 0.6667, 0.1667, 0.1675], ["Ga", 0.8333, 0.5, 0.1675], ["Ga", 0.0, 0.8333, 0.1675], ["Ga", 1.0, 0.3333, 0.1675], ["N", 0.0, 0.5, 0.1813], ["N", 0.1667, 0.8333, 0.1813], ["N", 0.0, 0.0, 0.1813], ["N", 0.1667, 0.3333, 0.1813], ["N", 0.3333, 0.6667, 0.1813], ["N", 0.3333, 0.1667, 0.1813], ["N", 0.5, 0.5, 0.1813], ["N", 0.6667, 0.8333, 0.1813], ["N", 0.5, 0.0, 0.1813], ["N", 0.6667, 0.3333, 0.1813], ["N", 0.8333, 0.6667, 0.1813], ["N", 0.8333, 0.1667, 0.1813], ["Ga", 0.0, 0.5, 0.2234], ["Ga", 0.1667, 0.8333, 0.2234], ["Ga", 0.0, 0.0, 0.2234], ["Ga", 0.1667, 0.3333, 0.2234], ["Ga", 0.3333, 0.6667, 0.2234], ["Ga", 0.3333, 0.1667, 0.2234], ["Ga", 0.5, 0.5, 0.2234], ["Ga", 0.6667, 0.8333, 0.2234], ["Ga", 0.5, 0.0, 0.2234], ["Ga", 0.6667, 0.3333, 0.2234], ["Ga", 0.8333, 0.6667, 0.2234], ["Ga", 0.8333, 0.1667, 0.2234], ["N", 0.1667, 0.6667, 0.2371], ["N", 0.3333, 1.0, 0.2371], ["N", 0.1667, 0.1667, 0.2371], ["N", 0.3333, 0.5, 0.2371], ["N", 0.5, 0.8333, 0.2371], ["N", 0.5, 0.3333, 0.2371], ["N", 0.6667, 0.6667, 0.2371], ["N", 0.8333, 1.0, 0.2371], ["N", 0.6667, 0.1667, 0.2371], ["N", 0.8333, 0.5, 0.2371], ["N", 0.0, 0.8333, 0.2371], ["N", 1.0, 0.3333, 0.2371], ["H", 0.3333, 1.0, 0.259], ["H", 0.1667, 0.1667, 0.259], ["H", 0.3333, 0.5, 0.259], ["H", 0.5, 0.8333, 0.259], ["H", 0.6667, 0.6667, 0.259], ["H", 0.6667, 0.1667, 0.259], ["H", 0.8333, 0.5, 0.259], ["H", 0.0, 0.8333, 0.259], ["H", 1.0, 0.3333, 0.259], ["O", 0.4196, 0.488, 0.8567], ["O", 0.0924, 0.3328, 0.7339], ["O", 0.5744, 0.4609, 0.8178], ["O", 0.9902, 0.825, 0.6853], ["O", 0.3445, 0.4117, 0.7499], ["O", 0.6421, 0.8003, 0.6436], ["Si", 0.9, 0.859, 0.7065], ["O", 0.1395, 0.915, 0.7774], ["O", 0.7669, 0.4129, 0.7977], ["O", 0.6804, 0.8702, 0.959], ["Si", 0.6422, 0.4422, 0.789], ["O", 0.8637, 0.085, 0.8708], ["O", 0.3803, 0.0175, 0.6852], ["O", 0.156, 0.8695, 0.6398], ["O", 0.0669, 0.2156, 0.8357], ["O", 0.1525, 0.7959, 0.9653], ["O", 0.5031, 0.5266, 0.6455], ["Si", 0.1638, 0.6746, 0.9495], ["O", 0.7546, 0.3479, 0.9596], ["Si", 0.5521, 0.268, 0.738], ["O", 0.1832, 0.9727, 0.9181], ["O", 0.3928, 0.9443, 0.9029], ["O", 0.2137, 0.3192, 0.6435], ["O", 0.5018, 0.81, 0.8224], ["Si", 0.8053, 0.4982, 0.8837], ["O", 0.5911, 0.1977, 0.8914], ["O", 0.1751, 0.4433, 0.7855], ["Si", 0.2494, 0.1336, 0.9282], ["O", 0.5344, 0.3045, 0.7704], ["Si", 0.1516, 0.1698, 0.8142], ["O", 0.9819, 0.0024, 0.6421], ["Si", 0.4316, 0.3792, 0.8361], ["O", 0.0323, 0.7826, 0.8254], ["O", 0.1674, 0.7115, 0.9161], ["Si", 0.8346, 0.9283, 0.8781], ["O", 0.4241, 0.7153, 0.875], ["O", 0.4819, 0.6656, 0.6915], ["O", 0.9483, 0.2808, 0.9305], ["O", 0.4934, 0.1003, 0.7351], ["O", 0.776, 0.1265, 0.9663], ["Si", 0.8962, 0.0512, 0.662], ["O", 0.3944, 0.2423, 0.9124], ["O", 0.7788, 0.727, 0.7232], ["O", 0.4717, 0.3186, 0.7153], ["O", 0.2884, 0.6465, 0.9603], ["O", 0.3235, 0.9236, 0.8166], ["Si", 0.4989, 0.6725, 0.6563], ["O", 0.8092, 0.4303, 0.8536], ["Si", 0.8341, 0.8894, 0.9467], ["Si", 0.447, 0.7101, 0.7228], ["Si", 0.7457, 0.2766, 0.6995], ["O", 0.2746, 0.1394, 0.9621], ["O", 0.4545, 0.8631, 0.7181], ["Si", 0.2171, 0.4497, 0.752], ["O", 0.9614, 0.0489, 0.9592], ["O", 0.3071, 0.305, 0.8124], ["Si", 0.1742, 0.9137, 0.8113], ["O", 0.9595, 0.9119, 0.8645], ["Si", 0.6447, 0.0028, 0.9509], ["O", 0.8248, 0.0158, 0.8157], ["Si", 0.8863, 0.3863, 0.9389], ["Si", 0.8767, 0.0065, 0.7835], ["Si", 0.0256, 0.495, 0.6703], ["Si", 0.1537, 0.3266, 0.6749], ["Si", 0.007, 0.7967, 0.8595], ["O", 0.0184, 0.5197, 0.9583], ["O", 0.6501, 0.0185, 0.9167], ["Mg", 0.4124, 0.3466, 0.6648], ["O", 0.4826, 0.5293, 0.9597], ["Si", 0.1536, 0.9752, 0.7456], ["O", 0.5707, 0.734, 0.7455], ["Si", 0.7068, 0.7184, 0.7542], ["Si", 0.5145, 0.2899, 0.8883], ["Si", 0.4852, 0.1129, 0.6602], ["Si", 0.549, 0.8297, 0.8554], ["Si", 0.1758, 0.5476, 0.8105], ["O", 0.6788, 0.5742, 0.7685], ["O", 0.1574, 0.3329, 0.9625], ["O", 0.8347, 0.9461, 0.6905], ["O", 0.0107, 0.956, 0.7314], ["Si", 0.3216, 0.547, 0.8701], ["O", 0.05, 0.1034, 0.7857], ["O", 0.2706, 0.3136, 0.6949], ["O", 0.4435, 0.2671, 0.8569], ["O", 0.2957, 0.6048, 0.7363], ["O", 0.3631, 0.6664, 0.642], ["O", 0.1326, 0.1792, 0.9189], ["Mg", 0.3247, 0.5013, 0.9387], ["O", 0.8233, 0.0675, 0.7584], ["O", 0.2216, 0.5305, 0.8424], ["O", 0.5784, 0.9856, 0.8631], ["O", 0.8493, 0.2533, 0.8281], ["O", 0.6868, 0.8193, 0.8636], ["O", 0.7439, 0.1398, 0.7112], ["O", 0.8122, 0.1089, 0.6437], ["O", 0.8528, 0.7731, 0.9626], ["O", 0.2569, 0.4813, 0.9002], ["O", 0.1821, 0.0504, 0.8259], ["O", 0.893, 0.6639, 0.8777], ["Si", 0.2267, 0.8683, 0.9029], ["O", 0.006, 0.1895, 0.6822], ["Si", 0.0427, 0.2136, 0.9415], ["O", 0.4111, 0.1933, 0.6435], ["Si", 0.862, 0.4043, 0.8234], ["O", 0.9733, 0.4376, 0.6386], ["O", 0.8099, 0.8406, 0.7763], ["O", 0.71, 0.3457, 0.7272], ["O", 0.8761, 0.4539, 0.9091], ["O", 0.5141, 0.0166, 0.6398], ["Si", 0.3214, 0.2944, 0.7273], ["Mg", 0.634, 0.0225, 0.7467], ["Mg", 0.926, 0.1682, 0.724], ["O", 0.2253, 0.8977, 0.7286], ["O", 0.498, 0.9337, 0.7755], ["O", 0.8848, 0.6621, 0.6404], ["O", 0.4981, 0.9721, 0.9635], ["O", 0.1614, 0.8431, 0.8714], ["O", 0.8336, 0.9018, 0.9127], ["O", 0.1529, 0.4686, 0.6795], ["Si", 0.5519, 0.0376, 0.8932], ["O", 0.0181, 0.5175, 0.8144], ["O", 0.0788, 0.6574, 0.674], ["Si", 0.8988, 0.1459, 0.8382], ["O", 0.6443, 0.4489, 0.8921], ["Si", 0.0263, 0.756, 0.6587], ["O", 0.6274, 0.2428, 0.6743], ["Si", 0.3815, 0.9605, 0.7168], ["Si", 0.4057, 0.8484, 0.8016], ["O", 0.2528, 0.1431, 0.7418], ["O", 0.8969, 0.3994, 0.6911], ["O", 0.2697, 0.6959, 0.7951]]}, "structure_after_r2scan": {"lattice_angstrom": [[9.567, 5.524, 0.0], [-9.567, 5.524, 0.0], [0.0, 0.0, 46.512]], "sites_fractional": [["Ga", 0.0019, 0.4927, 0.6022], ["Ga", 0.1679, 0.8341, 0.6024], ["Ga", 0.0007, 0.9968, 0.6031], ["Ga", 0.1706, 0.3297, 0.6026], ["Ga", 0.3363, 0.665, 0.6035], ["Ga", 0.3396, 0.1634, 0.605], ["Ga", 0.5022, 0.5023, 0.6048], ["Ga", 0.6673, 0.8298, 0.6048], ["Ga", 0.5024, 0.9956, 0.6014], ["Ga", 0.6711, 0.3327, 0.5964], ["Ga", 0.841, 0.6672, 0.6036], ["Ga", 0.8357, 0.159, 0.6053], ["N", 0.1683, 0.6643, 0.5902], ["N", 0.337, 0.0, 0.5891], ["N", 0.1734, 0.1623, 0.5901], ["N", 0.3364, 0.4977, 0.5891], ["N", 0.5027, 0.8307, 0.5888], ["N", 0.5026, 0.335, 0.5904], ["N", 0.6709, 0.6633, 0.5904], ["N", 0.8316, 0.9938, 0.5892], ["N", 0.6729, 0.1663, 0.5894], ["N", 0.8375, 0.4986, 0.5885], ["N", 0.0014, 0.8332, 0.5882], ["N", 0.0013, 0.324, 0.5892], ["Ga", 0.1676, 0.6668, 0.5479], ["Ga", 0.3333, 0.0003, 0.5475], ["Ga", 0.1673, 0.1655, 0.548], ["Ga", 0.3337, 0.4999, 0.5476], ["Ga", 0.5007, 0.8325, 0.5474], ["Ga", 0.4982, 0.334, 0.5473], ["Ga", 0.6675, 0.6668, 0.5483], ["Ga", 0.8326, 0.9987, 0.5478], ["Ga", 0.6683, 0.1652, 0.5469], ["Ga", 0.8354, 0.502, 0.5466], ["Ga", 0.9999, 0.8339, 0.5472], ["Ga", 0.9999, 0.3311, 0.5476], ["N", 0.0, 0.5, 0.5336], ["N", 0.1667, 0.8333, 0.5336], ["N", 0.0, 0.0, 0.5336], ["N", 0.1667, 0.3333, 0.5336], ["N", 0.3333, 0.6667, 0.5336], ["N", 0.3333, 0.1667, 0.5336], ["N", 0.5, 0.5, 0.5336], ["N", 0.6667, 0.8333, 0.5336], ["N", 0.5, 0.0, 0.5336], ["N", 0.6667, 0.3333, 0.5336], ["N", 0.8333, 0.6667, 0.5336], ["N", 0.8333, 0.1667, 0.5336], ["Ga", 0.0, 0.5, 0.4916], ["Ga", 0.1667, 0.8333, 0.4916], ["Ga", 0.0, 0.0, 0.4916], ["Ga", 0.1667, 0.3333, 0.4916], ["Ga", 0.3333, 0.6667, 0.4916], ["Ga", 0.3333, 0.1667, 0.4916], ["Ga", 0.5, 0.5, 0.4916], ["Ga", 0.6667, 0.8333, 0.4916], ["Ga", 0.5, 0.0, 0.4916], ["Ga", 0.6667, 0.3333, 0.4916], ["Ga", 0.8333, 0.6667, 0.4916], ["Ga", 0.8333, 0.1667, 0.4916], ["N", 0.1667, 0.6667, 0.4778], ["N", 0.3333, 1.0, 0.4778], ["N", 0.1667, 0.1667, 0.4778], ["N", 0.3333, 0.5, 0.4778], ["N", 0.5, 0.8333, 0.4778], ["N", 0.5, 0.3333, 0.4778], ["N", 0.6667, 0.6667, 0.4778], ["N", 0.8333, 1.0, 0.4778], ["N", 0.6667, 0.1667, 0.4778], ["N", 0.8333, 0.5, 0.4778], ["N", 0.0, 0.8333, 0.4778], ["N", 1.0, 0.3333, 0.4778], ["Ga", 0.1667, 0.6667, 0.4357], ["Ga", 0.3333, 1.0, 0.4357], ["Ga", 0.1667, 0.1667, 0.4357], ["Ga", 0.3333, 0.5, 0.4357], ["Ga", 0.5, 0.8333, 0.4357], ["Ga", 0.5, 0.3333, 0.4357], ["Ga", 0.6667, 0.6667, 0.4357], ["Ga", 0.8333, 1.0, 0.4357], ["Ga", 0.6667, 0.1667, 0.4357], ["Ga", 0.8333, 0.5, 0.4357], ["Ga", 0.0, 0.8333, 0.4357], ["Ga", 1.0, 0.3333, 0.4357], ["N", 0.0, 0.5, 0.422], ["N", 0.1667, 0.8333, 0.422], ["N", 0.0, 0.0, 0.422], ["N", 0.1667, 0.3333, 0.422], ["N", 0.3333, 0.6667, 0.422], ["N", 0.3333, 0.1667, 0.422], ["N", 0.5, 0.5, 0.422], ["N", 0.6667, 0.8333, 0.422], ["N", 0.5, 0.0, 0.422], ["N", 0.6667, 0.3333, 0.422], ["N", 0.8333, 0.6667, 0.422], ["N", 0.8333, 0.1667, 0.422], ["Ga", 0.0, 0.5, 0.3799], ["Ga", 0.1667, 0.8333, 0.3799], ["Ga", 0.0, 0.0, 0.3799], ["Ga", 0.1667, 0.3333, 0.3799], ["Ga", 0.3333, 0.6667, 0.3799], ["Ga", 0.3333, 0.1667, 0.3799], ["Ga", 0.5, 0.5, 0.3799], ["Ga", 0.6667, 0.8333, 0.3799], ["Ga", 0.5, 0.0, 0.3799], ["Ga", 0.6667, 0.3333, 0.3799], ["Ga", 0.8333, 0.6667, 0.3799], ["Ga", 0.8333, 0.1667, 0.3799], ["N", 0.1667, 0.6667, 0.3661], ["N", 0.3333, 1.0, 0.3661], ["N", 0.1667, 0.1667, 0.3661], ["N", 0.3333, 0.5, 0.3661], ["N", 0.5, 0.8333, 0.3661], ["N", 0.5, 0.3333, 0.3661], ["N", 0.6667, 0.6667, 0.3661], ["N", 0.8333, 1.0, 0.3661], ["N", 0.6667, 0.1667, 0.3661], ["N", 0.8333, 0.5, 0.3661], ["N", 0.0, 0.8333, 0.3661], ["N", 1.0, 0.3333, 0.3661], ["H", 0.3333, 1.0, 0.3442], ["H", 0.1667, 0.1667, 0.3442], ["H", 0.3333, 0.5, 0.3442], ["H", 0.5, 0.8333, 0.3442], ["H", 0.6667, 0.6667, 0.3442], ["H", 0.6667, 0.1667, 0.3442], ["H", 0.8333, 0.5, 0.3442], ["H", 0.0, 0.8333, 0.3442], ["H", 1.0, 0.3333, 0.3442], ["Ga", 0.9986, 0.5041, 0.0012], ["Ga", 0.1658, 0.8348, 0.0028], ["Ga", 0.9992, 0.0078, 0.0014], ["Ga", 0.1652, 0.3366, 0.0017], ["Ga", 0.3301, 0.6646, 0.9998], ["Ga", 0.3307, 0.1691, 0.9985], ["Ga", 0.4967, 0.5019, 0.9961], ["Ga", 0.6614, 0.831, 0.0013], ["Ga", 0.4952, 0.0007, 0.0018], ["Ga", 0.6768, 0.338, 0.9967], ["Ga", 0.8354, 0.6843, 0.9985], ["Ga", 0.8222, 0.1624, 0.0029], ["N", 0.1654, 0.6651, 0.0154], ["N", 0.3312, 0.0039, 0.0141], ["N", 0.1653, 0.1702, 0.0143], ["N", 0.3306, 0.5007, 0.0143], ["N", 0.496, 0.8308, 0.0141], ["N", 0.5044, 0.3356, 0.0103], ["N", 0.664, 0.6671, 0.0134], ["N", 0.8294, 0.9976, 0.015], ["N", 0.6602, 0.1704, 0.0152], ["N", 0.8349, 0.5127, 0.0119], ["N", 0.0021, 0.8427, 0.0144], ["N", 0.9927, 0.3331, 0.0134], ["Ga", 0.1671, 0.666, 0.0565], ["Ga", 0.3334, 0.0014, 0.0559], ["Ga", 0.1669, 0.1669, 0.0561], ["Ga", 0.334, 0.5007, 0.0556], ["Ga", 0.4992, 0.8323, 0.056], ["Ga", 0.5014, 0.3342, 0.0537], ["Ga", 0.6658, 0.6658, 0.0552], ["Ga", 0.8328, 0.9991, 0.0565], ["Ga", 0.6652, 0.1679, 0.0563], ["Ga", 0.8328, 0.5018, 0.0549], ["Ga", 0.9997, 0.8342, 0.0561], ["Ga", 0.9995, 0.3337, 0.0559], ["N", 0.0, 0.5, 0.0696], ["N", 0.1667, 0.8333, 0.0696], ["N", 0.0, 0.0, 0.0696], ["N", 0.1667, 0.3333, 0.0696], ["N", 0.3333, 0.6667, 0.0696], ["N", 0.3333, 0.1667, 0.0696], ["N", 0.5, 0.5, 0.0696], ["N", 0.6667, 0.8333, 0.0696], ["N", 0.5, 0.0, 0.0696], ["N", 0.6667, 0.3333, 0.0696], ["N", 0.8333, 0.6667, 0.0696], ["N", 0.8333, 0.1667, 0.0696], ["Ga", 0.0, 0.5, 0.1117], ["Ga", 0.1667, 0.8333, 0.1117], ["Ga", 0.0, 0.0, 0.1117], ["Ga", 0.1667, 0.3333, 0.1117], ["Ga", 0.3333, 0.6667, 0.1117], ["Ga", 0.3333, 0.1667, 0.1117], ["Ga", 0.5, 0.5, 0.1117], ["Ga", 0.6667, 0.8333, 0.1117], ["Ga", 0.5, 0.0, 0.1117], ["Ga", 0.6667, 0.3333, 0.1117], ["Ga", 0.8333, 0.6667, 0.1117], ["Ga", 0.8333, 0.1667, 0.1117], ["N", 0.1667, 0.6667, 0.1254], ["N", 0.3333, 1.0, 0.1254], ["N", 0.1667, 0.1667, 0.1254], ["N", 0.3333, 0.5, 0.1254], ["N", 0.5, 0.8333, 0.1254], ["N", 0.5, 0.3333, 0.1254], ["N", 0.6667, 0.6667, 0.1254], ["N", 0.8333, 1.0, 0.1254], ["N", 0.6667, 0.1667, 0.1254], ["N", 0.8333, 0.5, 0.1254], ["N", 0.0, 0.8333, 0.1254], ["N", 1.0, 0.3333, 0.1254], ["Ga", 0.1667, 0.6667, 0.1675], ["Ga", 0.3333, 1.0, 0.1675], ["Ga", 0.1667, 0.1667, 0.1675], ["Ga", 0.3333, 0.5, 0.1675], ["Ga", 0.5, 0.8333, 0.1675], ["Ga", 0.5, 0.3333, 0.1675], ["Ga", 0.6667, 0.6667, 0.1675], ["Ga", 0.8333, 1.0, 0.1675], ["Ga", 0.6667, 0.1667, 0.1675], ["Ga", 0.8333, 0.5, 0.1675], ["Ga", 0.0, 0.8333, 0.1675], ["Ga", 1.0, 0.3333, 0.1675], ["N", 0.0, 0.5, 0.1813], ["N", 0.1667, 0.8333, 0.1813], ["N", 0.0, 0.0, 0.1813], ["N", 0.1667, 0.3333, 0.1813], ["N", 0.3333, 0.6667, 0.1813], ["N", 0.3333, 0.1667, 0.1813], ["N", 0.5, 0.5, 0.1813], ["N", 0.6667, 0.8333, 0.1813], ["N", 0.5, 0.0, 0.1813], ["N", 0.6667, 0.3333, 0.1813], ["N", 0.8333, 0.6667, 0.1813], ["N", 0.8333, 0.1667, 0.1813], ["Ga", 0.0, 0.5, 0.2234], ["Ga", 0.1667, 0.8333, 0.2234], ["Ga", 0.0, 0.0, 0.2234], ["Ga", 0.1667, 0.3333, 0.2234], ["Ga", 0.3333, 0.6667, 0.2234], ["Ga", 0.3333, 0.1667, 0.2234], ["Ga", 0.5, 0.5, 0.2234], ["Ga", 0.6667, 0.8333, 0.2234], ["Ga", 0.5, 0.0, 0.2234], ["Ga", 0.6667, 0.3333, 0.2234], ["Ga", 0.8333, 0.6667, 0.2234], ["Ga", 0.8333, 0.1667, 0.2234], ["N", 0.1667, 0.6667, 0.2371], ["N", 0.3333, 1.0, 0.2371], ["N", 0.1667, 0.1667, 0.2371], ["N", 0.3333, 0.5, 0.2371], ["N", 0.5, 0.8333, 0.2371], ["N", 0.5, 0.3333, 0.2371], ["N", 0.6667, 0.6667, 0.2371], ["N", 0.8333, 1.0, 0.2371], ["N", 0.6667, 0.1667, 0.2371], ["N", 0.8333, 0.5, 0.2371], ["N", 0.0, 0.8333, 0.2371], ["N", 1.0, 0.3333, 0.2371], ["H", 0.3333, 1.0, 0.259], ["H", 0.1667, 0.1667, 0.259], ["H", 0.3333, 0.5, 0.259], ["H", 0.5, 0.8333, 0.259], ["H", 0.6667, 0.6667, 0.259], ["H", 0.6667, 0.1667, 0.259], ["H", 0.8333, 0.5, 0.259], ["H", 0.0, 0.8333, 0.259], ["H", 1.0, 0.3333, 0.259], ["O", 0.4056, 0.4784, 0.8564], ["O", 0.1341, 0.3, 0.7347], ["O", 0.5588, 0.4633, 0.8152], ["O", 0.9901, 0.8246, 0.685], ["O", 0.3703, 0.4202, 0.7497], ["O", 0.6381, 0.792, 0.6435], ["Si", 0.8979, 0.8566, 0.7059], ["O", 0.1304, 0.9079, 0.7771], ["O", 0.7501, 0.4034, 0.7986], ["O", 0.6783, 0.87, 0.9586], ["Si", 0.6296, 0.4349, 0.7879], ["O", 0.8479, 0.0738, 0.8703], ["O", 0.3739, 0.0075, 0.6849], ["O", 0.1555, 0.857, 0.6404], ["O", 0.052, 0.2046, 0.8354], ["O", 0.1487, 0.7939, 0.9653], ["O", 0.5001, 0.5162, 0.6463], ["Si", 0.1614, 0.6743, 0.9491], ["O", 0.7538, 0.348, 0.9599], ["Si", 0.5374, 0.2578, 0.7374], ["O", 0.1775, 0.9712, 0.9192], ["O", 0.387, 0.9446, 0.9033], ["O", 0.1974, 0.3161, 0.6407], ["O", 0.4904, 0.7989, 0.8219], ["Si", 0.8035, 0.4958, 0.8834], ["O", 0.5881, 0.1938, 0.8896], ["O", 0.1735, 0.4332, 0.7847], ["Si", 0.2493, 0.1351, 0.9275], ["O", 0.5236, 0.2943, 0.77], ["Si", 0.1394, 0.1588, 0.8146], ["O", 0.9804, 0.9975, 0.6418], ["Si", 0.4219, 0.3749, 0.8348], ["O", 0.026, 0.7732, 0.8255], ["O", 0.1625, 0.7114, 0.9158], ["Si", 0.821, 0.9181, 0.8776], ["O", 0.4069, 0.7056, 0.8742], ["O", 0.4782, 0.6563, 0.6913], ["O", 0.9464, 0.2802, 0.9302], ["O", 0.4866, 0.0907, 0.7346], ["O", 0.772, 0.1255, 0.9657], ["Si", 0.8988, 0.0505, 0.6619], ["O", 0.3898, 0.2378, 0.9098], ["O", 0.7756, 0.7233, 0.7221], ["O", 0.4564, 0.3053, 0.7146], ["O", 0.287, 0.6476, 0.9599], ["O", 0.3148, 0.9146, 0.8158], ["Si", 0.4954, 0.6625, 0.6562], ["O", 0.8133, 0.4304, 0.8535], ["Si", 0.832, 0.8895, 0.9463], ["Si", 0.4418, 0.7018, 0.7221], ["Si", 0.7399, 0.2682, 0.7004], ["O", 0.2838, 0.1506, 0.9611], ["O", 0.4434, 0.8511, 0.7174], ["Si", 0.2362, 0.4444, 0.7531], ["O", 0.9597, 0.0499, 0.9584], ["O", 0.2933, 0.2953, 0.8123], ["Si", 0.1657, 0.9055, 0.8109], ["O", 0.9443, 0.9024, 0.8629], ["Si", 0.6408, 0.0009, 0.9504], ["O", 0.8115, 0.0037, 0.8152], ["Si", 0.8841, 0.385, 0.9389], ["Si", 0.868, 0.9968, 0.7834], ["Si", 0.0222, 0.4884, 0.6714], ["Si", 0.1564, 0.3245, 0.673], ["Si", 0.0002, 0.7931, 0.8593], ["O", 0.0172, 0.5188, 0.958], ["O", 0.6438, 0.015, 0.9162], ["Mg", 0.4516, 0.3503, 0.6714], ["O", 0.4806, 0.5308, 0.9596], ["Si", 0.1489, 0.9719, 0.7456], ["O", 0.5667, 0.7293, 0.7448], ["Si", 0.7016, 0.7107, 0.7531], ["Si", 0.5125, 0.2866, 0.8863], ["Si", 0.4801, 0.1041, 0.6602], ["Si", 0.5342, 0.8187, 0.855], ["Si", 0.1646, 0.5351, 0.8095], ["O", 0.6757, 0.5657, 0.7664], ["O", 0.1558, 0.3328, 0.9622], ["O", 0.8337, 0.9447, 0.6901], ["O", 0.0066, 0.9553, 0.731], ["Si", 0.3068, 0.5368, 0.8696], ["O", 0.0401, 0.0922, 0.786], ["O", 0.2772, 0.3154, 0.6918], ["O", 0.4458, 0.2668, 0.8545], ["O", 0.2906, 0.592, 0.7359], ["O", 0.3599, 0.6565, 0.6418], ["O", 0.1325, 0.1807, 0.9184], ["Mg", 0.3235, 0.5028, 0.9381], ["O", 0.8208, 0.064, 0.7583], ["O", 0.2055, 0.5182, 0.842], ["O", 0.5646, 0.975, 0.8626], ["O", 0.8301, 0.2389, 0.8276], ["O", 0.6707, 0.8074, 0.8642], ["O", 0.7449, 0.1347, 0.7119], ["O", 0.8156, 0.1093, 0.6436], ["O", 0.8522, 0.776, 0.963], ["O", 0.2456, 0.4742, 0.9002], ["O", 0.1723, 0.0407, 0.8262], ["O", 0.8909, 0.6619, 0.8785], ["Si", 0.2208, 0.8688, 0.903], ["O", 0.0099, 0.1865, 0.6823], ["Si", 0.0424, 0.2144, 0.9409], ["O", 0.412, 0.1912, 0.644], ["Si", 0.8497, 0.3929, 0.8227], ["O", 0.9758, 0.4389, 0.6391], ["O", 0.8025, 0.8321, 0.7755], ["O", 0.6978, 0.3366, 0.7271], ["O", 0.8716, 0.4514, 0.9093], ["O", 0.513, 0.0109, 0.6398], ["Si", 0.2978, 0.2884, 0.727], ["Mg", 0.6295, 0.0163, 0.7468], ["Mg", 0.931, 0.1565, 0.7238], ["O", 0.2174, 0.8916, 0.7284], ["O", 0.4869, 0.9197, 0.7745], ["O", 0.8821, 0.6568, 0.6409], ["O", 0.495, 0.971, 0.9633], ["O", 0.1559, 0.8481, 0.8715], ["O", 0.8284, 0.8967, 0.9122], ["O", 0.148, 0.4607, 0.6812], ["Si", 0.5451, 0.0329, 0.8926], ["O", 0.0041, 0.4965, 0.8111], ["O", 0.0704, 0.6492, 0.6764], ["Si", 0.8834, 0.1344, 0.8376], ["O", 0.6413, 0.4453, 0.891], ["Si", 0.0237, 0.7485, 0.6594], ["O", 0.621, 0.2354, 0.6751], ["Si", 0.3731, 0.9511, 0.7166], ["Si", 0.3949, 0.8374, 0.8008], ["O", 0.251, 0.1388, 0.7424], ["O", 0.8919, 0.3897, 0.6917], ["O", 0.2577, 0.6846, 0.7947]]}, "definitions": "The barrier for holes is the channel's valence edge less the insulator's, and that for electrons is the insulator's conduction edge less the channel's. By our own rule, the glass's valence edge passes over one filled level for every 20 anions, which in oxides usually puts it 0.2 to 0.7 eV under the highest, and with nitrogen can put it further. Its conduction edge passes over up to as many empty levels that are spread over fewer than ten atoms.", "run_times": ["r²SCAN and HSE06 on the channel's crystal (4 atoms): 11 s on 16 vCPUs (Intel Xeon).", "melt, quench and vibrations of the glass with PET-MAD, 6 runs (116 atoms): 1,085 to 1,237 s each on 4 vCPUs (Intel Xeon).", "r²SCAN relaxation of the glass in the DFT code, 6 runs (116 atoms): 180 to 485 s each on 16 vCPUs (AMD EPYC, Intel Xeon).", "levels of the glass in the DFT code, once with HSE06 and twice with dielectric-dependent PBE0, 6 runs (116 atoms): 208 to 313 s each on 16 vCPUs (AMD EPYC).", "melt and quench of the insulator on the channel with PET-MAD, 10 runs (299 atoms): 1,183 to 1,968 s each on 16 vCPUs (AMD EPYC).", "r²SCAN relaxation of the stack in the DFT code, 10 runs (389 atoms): 320 to 684 s each on 16 vCPUs (AMD EPYC)."]}